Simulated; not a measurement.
{"formula": "Sc3ZnGa2", "space_group": "P-3m1", "property": "optical response and colour of a metal", "method": {"name": "r²SCAN", "program": "dft", "known_error": "In our tests on 21 metals, its reflectance near 633 nm missed the measured one by 4 percentage points in the median, but by 19 to 28 in copper, TiN and AuAl₂, and in an earlier test by 38 in VN."}, "notes": ["The spectrum is that of independent particles, without local fields or spin–orbit coupling. The free electrons' damping isn't calculated, but taken as 0.1 eV. The transitions between bands are smeared by 0.1 eV, and their lifetimes, which would smooth peaks and dips, are left out.", "A reflectance is a flat surface's at normal incidence, and the colour is that of its mirror reflection in daylight. They and ε are means over polarisations. The film is free-standing and has that mean ε, and the sunlight is AM1.5G. The sphere is far smaller than the wavelength, and a value for a range is a mean over photon energy.", "The lowest plasmon is taken as the first energy at which ε₁ rises through zero with an ε₂ under 2, or under 5 if that zero is sharp. The strongest peak of energy loss can lie far higher. Over 8 eV ε₁ often grazes zero, so the plasmon can be many eV wide, and another zero could have counted. Its energy hasn't been tested against measurement."], "structure": {"cell": {"a": 4.714, "c": 11.551}, "sites": [["Sc", "2c", 0, 0, 0.2504], ["Sc", "2d", "1/3", "2/3", 0.0824], ["Sc", "2d", "1/3", "2/3", 0.5819], ["Zn", "2d", "1/3", "2/3", 0.3321], ["Ga", "1a", 0, 0, 0], ["Ga", "1b", 0, 0, 0.5], ["Ga", "2d", "1/3", "2/3", 0.8274]], "relaxed_in": "r²SCAN", "starting_structure": "a calculated one from the Alexandria database"}, "values": {"unscreened_plasma_energy_of_free_electrons_eV": 3.13, "least_unscreened_plasma_energy_over_polarisations_eV": 3.04, "polarisation_of_plasmon_and_onset": "none, as they are those of the mean ε", "lowest_plasmon_eV": 14.02, "interband_onset_eV": null, "reflectance_percent": {"450 nm": 53, "550 nm": 56, "633 nm": 58, "650 nm": 58}, "permittivity_at_633_nm": {"ε1": 1.2, "ε2": 27}, "interband_ε2": {"0.5 eV": 7.5, "0.75 eV": 8.6, "1 eV": 13, "1.25 eV": 27, "1.5 eV": 33, "2 eV": 26, "3 eV": 15, "5 eV": 7.9}, "colour_CIELAB": {"L*": 80, "a*": 1, "b*": 3, "C*": 3}, "sunlight_absorbed_by_an_opaque_piece_percent": 45, "daylight_through_a_10_nm_film_percent": 20, "width_of_hyperbolic_range_eV": 0.0, "absorption_of_a_small_sphere_in_water_um2_per_um3": {"400 to 700 nm": 14, "700 to 1350 nm": 3.1}, "mean_interband_ε2_from_800_to_2500_nm": 18}, "ground_state": {"method": "r²SCAN", "program": "dft", "energy_above_hull_meV_per_atom": 22, "magnetic_order": "none"}, "notes_on_the_results": {"notes": ["The free electrons' plasma energy is 3.13 eV (3.0 across c and 3.3 along c). The mean ε₁ first rises through zero at 0.66 eV, but with an ε₂ of 10 that is too damped to count as a plasmon. The lowest zero that is sharp, or has little loss, is the plasmon at 14.02 eV.", "Up to 8 eV, the mean ε₂ of the transitions between bands has local peaks of 34 at 1.5 eV and 13 at 5.9 eV. It is already over 1 at 0.3 eV, the lowest energy that is looked at, so no onset is given. A clear window, in which it stays under 1 just above the plasmon, is looked for only where the plasmon lies under 5 eV.", "The absorption of a small sphere of it in water has no strong, clear peak between 0.5 and 5 eV, but rises to 60 μm² per μm³ by 5 eV. The sphere's plasmon needs ε₁ near −3.5 and a small ε₂.", "From 5.61 eV to 5.68 eV, ε₁ is negative for one polarisation and positive for another. But to count as hyperbolic it has to be larger in size than ε₂ in both, and no such range is 0.05 eV wide. Within that stretch it comes nearest at 5.66 eV, where ε is 0.17 + 11i across c and −0.10 + 10i along c."]}, "run_times": {"this_property": ["r²SCAN single point with independent-particle optics (12 atoms, 243 k-points, 95 empty bands, k·p interpolation between the k-points): 30 min on 4 vCPUs (AMD EPYC)."]}}